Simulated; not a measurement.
{"formula": "GaS", "space_group": "P6_3/mmc", "property": "point defect", "of": {"defect": "Ga vacancy"}, "method": {"name": "r²SCAN+rVV10 supercell at one k-point, searched from several starting structures in PBEsol, corrected for its size, and set against HSE06's band edges", "program": "VASP 6.6.1, with our DFT code for the band edges and the permittivity, and pydefect 0.10.1 for the correction", "known_error": "This sort of defect wasn't checked systematically, but donors' levels deeper than 0.1 eV were 0.4 eV from measured ones on average, and anion vacancies' 0.6 eV; formation energies were 0.5 eV off for Schottky and Frenkel pairs, nearly all in halides, and a like calculation of neutral oxygen vacancies was 0.8 eV off."}, "notes": ["Charges from +3 to −3 were calculated, in a supercell of 56 atoms whose images lie 9.5 Å apart. There, at one mean-value k-point, away from Γ, VASP relaxed 21 defect structures with PBEsol, and then, with r²SCAN+rVV10, the best at each charge that the defect held. A relaxation stops, often at its first step in the second functional, once it is predicted to gain under 4 meV more in the first or 8 meV in the second, and that gain is counted. One that runs out of steps may have up to 50 meV left. The size correction (after Kumagai and Oba) uses a static permittivity of 5.4 to 9.5 by axis.", "The remaining notes are on the crystal's structure and ground state.", "The gap in r²SCAN+rVV10 is typically 20 to 30% too narrow, by our tests."], "caution": "Some of these results are doubtful; see the notes after them.", "structure": {"cell": {"a": 3.581, "c": 15.507}, "sites": [["Ga", "4e", 0, 0, 0.1714], ["S", "4f", "1/3", "2/3", 0.1024]], "relaxed_in": "r²SCAN+rVV10", "starting_structure": "a calculated one from the Materials Project"}, "values": {"host_band_gap_eV": 2.4, "stable_charges": null, "transition_levels": [{"charges": "0/-1", "above_valence_band_eV": null, "below_conduction_band_eV": null}, {"charges": "-1/-3", "above_valence_band_eV": 2.15, "below_conduction_band_eV": 0.25}], "formation_energy_with_fermi_level_at_valence_band_top_eV": {"+1": 3.5, "0": null, "-1": 3.29, "-2": 5.56, "-3": 7.6}, "formation_energy_with_fermi_level_in_mid_gap_eV": 2.09, "growth_for_these_energies": {"favours_the_defect": "most", "chemical_potentials_from_elements_at_0_K_eV": {"Ga": -0.56}, "in_equilibrium_with": ["solid Ga₂S₃ from the Materials Project"]}, "opposite_growth": {"chemical_potentials_from_elements_at_0_K_eV": {"Ga": 0.0}, "in_equilibrium_with": ["elemental Ga"], "adds_to_formation_energy_eV": 0.56}, "capture_of_a_carrier": {"charge_before": -3, "captures": "hole", "zero_phonon_line_eV": 2.05, "relaxation_energy_eV": 0.4, "mean_phonon_energy_meV": 22, "huang_rhys_factor": null, "classical_barrier_to_nonradiative_capture_eV": 1.71, "emission_peak_if_radiative_eV": 1.65, "emission_width_at_300_K_eV": 0.35}}, "ground_state": {"method": "r²SCAN+rVV10", "program": "our DFT code", "energy_above_hull_meV_per_atom": 0, "magnetic_order": "none"}, "notes_on_the_results": {"notes": ["Aligned by the mean electrostatic potential, HSE06's valence-band top lies 0.28 eV below r²SCAN+rVV10's, and its conduction-band bottom 0.21 eV above r²SCAN+rVV10's, whose gap is 1.91 eV with the supercell's settings. Unless it is said below, a deep level stays put while those edges move, so its depth changes by that edge's shift.", "The level (−1/−3) takes more than one electron at once (negative U), and there the charge −2 lies 0.11 eV higher. It isn't known whether the defect can turn positive.", "At a charge of −1, one Ga atom nearby moves 1.2 Å, to lie between two empty sites, and then has 6 S at 2.57 to 2.66 Å. At a charge of −3, its 3 nearest S (at first 2.33 Å away) move by under 0.05 Å on average, and its nearest Ga (at first 2.44 Å away) moves about 0.6 Å inwards.", "At a charge of +1 it or the atoms near it can rearrange, but the best such structure that was found misses being stable by 0.31 eV where it comes nearest: one S atom nearby moves 1.0 Å towards the site, and then has 3 Ga at 2.39 Å, while 2 other S atoms move 0.7 Å towards the site.", "At a charge of −3 the defect can capture a hole from the valence-band top, which frees 2.05 eV. The atoms then move, by 7.9 amu^½ Å in mass-weighted distance, and give 0.40 eV to phonons, so the emission peaks at 1.65 eV. By the forces that set off that motion, the phonons' mean energy is 22 meV, and so the Huang–Rhys factor is 18. That makes the band 0.22 eV wide at half its height in the cold, and 0.35 eV at 300 K. The two states' parabolas cross 1.7 eV up, which is the classical barrier to capture without light. Any error in HSE06's gap passes into these energies. This capture is at the level (−2/−3), 2.05 eV above the valence-band top and 0.35 eV below the conduction-band bottom. That isn't among the levels above, since the state at a charge of −2 misses being stable by 0.11 eV where it comes nearest. In that state, with one unpaired electron and 39% of the atoms' spin on one Ga, one Ga atom nearby moves 1.2 Å, to lie between two empty sites, and then has 6 S at 2.78 to 2.83 Å. Stiff modes rule the phonons' mean energy, and far softer ones the atoms' motion, so that Huang–Rhys factor can't be trusted. In our tests in GaN, this method's emission peaks were 0.15 to 0.9 eV too low.", "That near the conduction-band bottom, and at so high a charge, (−1/−3) may not lie in the gap at all, given the error of the correction for the cell's size.", "The charge +1 would be stable if its energy weren't taken to move with the valence-band top from r²SCAN to HSE06. In our runs HSE06 gave about two thirds of such defects a positive charge, so any level near that band may be wrong, and +1 may be stable. The hole at a charge of 0 may then be deep, so that charge's energy and levels aren't settled. Two or more of the vacancy's holes can bond the anions around it in many ways, and the search began from few of those. In our tests on cations' vacancies a wider one lowered some states by over 1 eV, and changed the stable charges of 25 of 38, mostly by adding a positive one low in the gap. So at the charges that hold that many holes the energy may be too high, and a stable charge or a level may be missing or wrong.", "These numbers aren't settled, and are only for information. The charges that came out stable are 0, −1 and −3. With the Fermi level at the valence-band top, the formation energy came out at 3.18 eV at a charge of 0. Counted from the valence-band top, the runs put the level (0/−1) at 0.11 eV.", "The size correction reaches 2.3 eV, so the energy at a charge of −3 is less sure. Only the nearest neighbours are listed, so longer bonds may be left out."]}, "run_times": {"this_property": ["Our DFT code, r²SCAN single point, 2 runs (8 atoms): 4 s (98 k-points) and 6 s (363 k-points) on 4 vCPUs (Intel Xeon 6975P-C).", "Our DFT code, r²SCAN single point with band energies, 5 runs (8 atoms): from 4 s (98 k-points, bands at 17 k-points) to 8 s (98 k-points, bands at 15 k-points) on 4 vCPUs, summing to 27 s.", "Our DFT code, HSE06 single point with band energies, 2 runs (8 atoms, 98 k-points): 15 s (bands at 1 k-point) and 34 s (bands at 2 k-points) on 16 vCPUs.", "Our DFT code, r²SCAN DFPT Γ-point phonons, permittivity and Born charges with their ground state (8 atoms, 128 k-points, 128-point k-mesh for the density and further k-points of its own for the field's response): 15 s on 16 vCPUs (AMD EPYC).", "pydefect, finite-size charge corrections, 24 runs: 2 to 4 s each on 4 vCPUs, summing to 57 s.", "Its runs, timed or not, include those on the perfect crystal, and any on an element, but not those behind its hull of competing phases."]}}